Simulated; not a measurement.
{"formula": "Nb3B3C", "space_group": "Cmcm", "property": "pair of antisites", "of": {"defect": "B and Nb on each other's sites", "charge": 0}, "method": {"name": "r²SCAN supercell, relaxed in a fixed cell", "program": "dft", "known_error": "It wasn't checked against measurement; in our tests larger cells changed it by up to 0.52 eV, and may change it by more where the two atoms aren't neighbours or leave their sites."}, "notes": ["Two nearby atoms of unlike elements, from among B and Nb, were exchanged in a supercell of 126 atoms that repeats every 9.4 Å, and all atoms were relaxed in the fixed cell.", "An element's sites are numbered in the order in which the structure lists them."], "values": {"energy_to_exchange_two_nearby_atoms_eV": 9.99}, "structure": {"cell": {"a": 3.265, "b": 28.697, "c": 3.131}, "sites": [["Nb", "4c", 0, 0.0468, 0.25], ["Nb", "4c", 0, 0.7126, 0.25], ["Nb", "4c", 0, 0.862, 0.25], ["B", "4c", 0, 0.421, 0.25], ["B", "4c", 0, 0.4845, 0.25], ["B", "4c", 0, 0.6124, 0.25], ["C", "4c", 0, 0.7877, 0.25]], "relaxed_in": "r²SCAN", "starting_structure": "a measured one from the Crystallography Open Database"}, "ground_state": {"method": "r²SCAN", "program": "dft", "energy_above_hull_meV_per_atom": 2, "magnetic_order": "none"}, "notes_on_the_results": {"notes": ["The cheapest pair that stays exchanged is B2–Nb3 (3.88 Å), whose exchange takes 9.99 eV.", "The mean distance to the atoms that were nearest to each site goes from 1.81 to 2.35 Å with Nb on B2's site (3 B) and from 2.34 to 2.46 Å with B on Nb3's site (6 B and 1 C, which end at 1.46 to 2.92 Å). Those atoms are each site's nearest before the swap, and needn't be so afterwards. The distances that shorten by 0.4 Å or more, to under 3.6 Å, are 1 B–C from 2.13 to 1.46 Å, 1 Nb–Nb from 3.88 to 3.07 Å, 1 B–B from 2.35 to 1.64 Å, 2 B–Nb from 3.19 to 2.44 Å, 2 B–Nb from 3.11 to 2.60 Å, 2 B–Nb from 4.14 to 3.15 Å and 11 more, which may include new bonds. In all, 2 B and 1 Nb move by 0.8 to 1.4 Å.", "A learned potential (PET-OMat) gave DFT its first guesses. It also pushed the atoms around this pair to look for other minima, and the lowest that it reached in that way led DFT to the same energy as another starting structure. Also relaxed: B1–Nb3 (3.92 Å), 0.35 eV higher; B2–Nb1 (3.96 Å) from a pushed guess, 0.60 eV higher; B1–Nb1 (3.96 Å), 0.91 eV higher; B2–Nb1 (3.96 Å) from its first guess, 0.93 eV higher. Part of that comparison is only on the relaxation's coarser k-points. B2–Nb1 (2.42 Å), B3–Nb3 (2.38 Å), B2–Nb1 (2.43 Å), B1–Nb3 (2.35 Å), B1–Nb1 (2.44 Å), B3–Nb2 (2.87 Å) and B3–Nb1 (2.49 Å) don't count, since on relaxing one of the two atoms goes back to its own site. But the exchange of B2–Nb1 (2.42 Å) then leaves another defect, with an atom of B 1.1 Å from the nearest B site. That takes only about 3.4 eV, on the relaxation's k-points and with no further check, so the crystal may disorder more easily than its swap suggests. Further pairs were relaxed only with that potential, which puts B3–Nb1 (4.00 Å), B3–Nb2 (4.35 Å), B3–Nb2 (4.25 Å) and 6 more higher, though it can misrank them."]}, "run_times": {"this_property": ["Choice of a supercell, 2 runs: 2 s each on 16 vCPUs (Intel Xeon).", "The learned potential PET-OMat, relaxations of a supercell with an antisite pair, 2 runs (126 atoms): 1.7 min (8 defect positions) and 2.5 min (12 defect positions) on 16 vCPUs.", "r²SCAN relaxation in a fixed cell, 15 runs (126 atoms, 15 k-points): from 68 s (5 steps) to 5.5 min (17 steps) on 16 vCPUs (AMD EPYC), summing to 46 min.", "r²SCAN single point, 29 runs: from 36 s (14 atoms, 1,080 k-points) to 7.9 min (126 atoms, 120 k-points) on 16 vCPUs (AMD EPYC), summing to 68 min.", "r²SCAN single point (14 atoms, 135 k-points): 11 s on 4 vCPUs (AMD EPYC).", "Together these used 31 vCPU-hours.", "Its runs, timed or not, include those on the perfect crystal."]}}